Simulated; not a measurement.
{"material": "amorphous P₀.₇Ga₀.₃O₂.₂ on GaN", "family": "amorphous insulators on GaN and silicon carbide", "design": {"channel": "GaN", "host": "P", "guest": "Ga", "share": 0.3, "nitrogen": 0}, "what": "one periodic stack of amorphous P₀.₇Ga₀.₃O₂.₂ and GaN(0001), with two interfaces", "formula": "Ga131H18N120O88P25", "method": "Quenched from the melt with the learned potential PET-MAD, and partly relaxed in r²SCAN with the channel's inner planes held. The barriers use this stack's line-up, HSE06 edges for the channel, and dielectric-dependent PBE0 edges for the vibrating glass. The channel is two mirrored halves, whose backs are capped with hydrogen and face each other across a gap.", "check_against_measurements": {"summary": "Barriers for holes were compared with 18 photoemission values from three groups, mostly of simple oxides on GaN. A change of insulator within one group's values was 0.63 eV off, against 1.03 eV for predicting no change, but among the metal oxides alone it was hardly better than predicting no change. Barriers for electrons failed the same check (1.6 eV off, no better than no change), and oxynitrides, the interface's own dipole and the other properties are unchecked.", "properties": {"barrier for holes": {"bar": "missed, with an error in a change of 0.63 eV, where 0.5 was allowed and predicting no change gives 1.03", "least_change_taken_as_resolved": "0.65 eV"}}, "failed": {"barrier for electrons": "an error in a change of 1.63 eV, against a bar of 0.50 and 1.60 for predicting no change"}}, "known_limit": "Against 12 measured cases on GaN and SiC, ten of this method's conduction edges were within about 0.8 eV, as often high as low. MgO's was about 3 eV too low, and that of an oxide of Al and Ti 1.5 eV too high. So a change in the barrier for electrons between insulators was no better than predicting none.", "caveats": ["By our own rule, a cell is partly crystallised if its cations' strongest Bragg peak is over half a perfect crystal's. Glassy ones have 0.15 to 0.4 of it, and some lie between.", "The hybrid's gaps of these glasses can miss those of real films by about 2 eV either way. Silica's is 9.9 eV against a measured 8.9 (Afanas'ev and Stesmans, 2000), and MgO's barriers on GaN are 2.3 eV for holes and 0.1 for electrons, against a measured 1.2 and 2.8 (Supardan and colleagues, 2019)."], "quench_ps": 14.1, "partly_crystallised": false, "strongest_bragg_peak_of_the_cations": 0.198, "barriers_ev": {"electrons": 3.403, "holes": 1.906}, "r2scan_gap_at_one_k_point_ev": 2.09, "largest_force_left_ev_angstrom": 0.114, "structure_from_learned_potential": {"lattice_angstrom": [[9.567, 5.524, 0.0], [-9.567, 5.524, 0.0], [0.0, 0.0, 47.227]], "sites_fractional": [["Ga", 0.9974, 0.4931, 0.5943], ["Ga", 0.1679, 0.8323, 0.5947], ["Ga", 0.9975, 0.9918, 0.5948], ["Ga", 0.1735, 0.3343, 0.5956], ["Ga", 0.3337, 0.6661, 0.592], ["Ga", 0.3419, 0.1642, 0.5947], ["Ga", 0.4987, 0.5012, 0.5926], ["Ga", 0.6655, 0.8326, 0.5938], ["Ga", 0.4996, 0.9953, 0.593], ["Ga", 0.6688, 0.3302, 0.5917], ["Ga", 0.8369, 0.6638, 0.5936], ["Ga", 0.8344, 0.1628, 0.592], ["N", 0.1625, 0.6613, 0.5813], ["N", 0.336, 0.9977, 0.5796], ["N", 0.1693, 0.1622, 0.5833], ["N", 0.3324, 0.4993, 0.5793], ["N", 0.5008, 0.8322, 0.5788], ["N", 0.503, 0.3351, 0.5805], ["N", 0.6699, 0.6669, 0.5815], ["N", 0.8337, 0.9967, 0.5804], ["N", 0.665, 0.1613, 0.5797], ["N", 0.8346, 0.4966, 0.5795], ["N", 0.0008, 0.83, 0.5801], ["N", 0.0052, 0.3297, 0.5807], ["Ga", 0.1656, 0.6661, 0.5395], ["Ga", 0.3336, 0.9995, 0.5389], ["Ga", 0.1669, 0.1659, 0.5403], ["Ga", 0.3326, 0.4996, 0.5386], ["Ga", 0.5003, 0.8336, 0.5383], ["Ga", 0.5001, 0.3333, 0.539], ["Ga", 0.6675, 0.667, 0.5394], ["Ga", 0.8334, 0.9993, 0.539], ["Ga", 0.6659, 0.1653, 0.5385], ["Ga", 0.8341, 0.5, 0.5387], ["Ga", 0.0005, 0.8331, 0.5392], ["Ga", 0.0016, 0.3335, 0.5393], ["N", 0.0, 0.5, 0.5256], ["N", 0.1667, 0.8333, 0.5256], ["N", 0.0, 0.0, 0.5256], ["N", 0.1667, 0.3333, 0.5256], ["N", 0.3333, 0.6667, 0.5256], ["N", 0.3333, 0.1667, 0.5256], ["N", 0.5, 0.5, 0.5256], ["N", 0.6667, 0.8333, 0.5256], ["N", 0.5, 0.0, 0.5256], ["N", 0.6667, 0.3333, 0.5256], ["N", 0.8333, 0.6667, 0.5256], ["N", 0.8333, 0.1667, 0.5256], ["Ga", 0.0, 0.5, 0.4841], ["Ga", 0.1667, 0.8333, 0.4841], ["Ga", 0.0, 0.0, 0.4841], ["Ga", 0.1667, 0.3333, 0.4841], ["Ga", 0.3333, 0.6667, 0.4841], ["Ga", 0.3333, 0.1667, 0.4841], ["Ga", 0.5, 0.5, 0.4841], ["Ga", 0.6667, 0.8333, 0.4841], ["Ga", 0.5, 0.0, 0.4841], ["Ga", 0.6667, 0.3333, 0.4841], ["Ga", 0.8333, 0.6667, 0.4841], ["Ga", 0.8333, 0.1667, 0.4841], ["N", 0.1667, 0.6667, 0.4706], ["N", 0.3333, 1.0, 0.4706], ["N", 0.1667, 0.1667, 0.4706], ["N", 0.3333, 0.5, 0.4706], ["N", 0.5, 0.8333, 0.4706], ["N", 0.5, 0.3333, 0.4706], ["N", 0.6667, 0.6667, 0.4706], ["N", 0.8333, 1.0, 0.4706], ["N", 0.6667, 0.1667, 0.4706], ["N", 0.8333, 0.5, 0.4706], ["N", 0.0, 0.8333, 0.4706], ["N", 1.0, 0.3333, 0.4706], ["Ga", 0.1667, 0.6667, 0.4291], ["Ga", 0.3333, 1.0, 0.4291], ["Ga", 0.1667, 0.1667, 0.4291], ["Ga", 0.3333, 0.5, 0.4291], ["Ga", 0.5, 0.8333, 0.4291], ["Ga", 0.5, 0.3333, 0.4291], ["Ga", 0.6667, 0.6667, 0.4291], ["Ga", 0.8333, 1.0, 0.4291], ["Ga", 0.6667, 0.1667, 0.4291], ["Ga", 0.8333, 0.5, 0.4291], ["Ga", 0.0, 0.8333, 0.4291], ["Ga", 1.0, 0.3333, 0.4291], ["N", 0.0, 0.5, 0.4156], ["N", 0.1667, 0.8333, 0.4156], ["N", 0.0, 0.0, 0.4156], ["N", 0.1667, 0.3333, 0.4156], ["N", 0.3333, 0.6667, 0.4156], ["N", 0.3333, 0.1667, 0.4156], ["N", 0.5, 0.5, 0.4156], ["N", 0.6667, 0.8333, 0.4156], ["N", 0.5, 0.0, 0.4156], ["N", 0.6667, 0.3333, 0.4156], ["N", 0.8333, 0.6667, 0.4156], ["N", 0.8333, 0.1667, 0.4156], ["Ga", 0.0, 0.5, 0.3741], ["Ga", 0.1667, 0.8333, 0.3741], ["Ga", 0.0, 0.0, 0.3741], ["Ga", 0.1667, 0.3333, 0.3741], ["Ga", 0.3333, 0.6667, 0.3741], ["Ga", 0.3333, 0.1667, 0.3741], ["Ga", 0.5, 0.5, 0.3741], ["Ga", 0.6667, 0.8333, 0.3741], ["Ga", 0.5, 0.0, 0.3741], ["Ga", 0.6667, 0.3333, 0.3741], ["Ga", 0.8333, 0.6667, 0.3741], ["Ga", 0.8333, 0.1667, 0.3741], ["N", 0.1667, 0.6667, 0.3606], ["N", 0.3333, 1.0, 0.3606], ["N", 0.1667, 0.1667, 0.3606], ["N", 0.3333, 0.5, 0.3606], ["N", 0.5, 0.8333, 0.3606], ["N", 0.5, 0.3333, 0.3606], ["N", 0.6667, 0.6667, 0.3606], ["N", 0.8333, 1.0, 0.3606], ["N", 0.6667, 0.1667, 0.3606], ["N", 0.8333, 0.5, 0.3606], ["N", 0.0, 0.8333, 0.3606], ["N", 1.0, 0.3333, 0.3606], ["H", 0.3333, 1.0, 0.339], ["H", 0.1667, 0.1667, 0.339], ["H", 0.3333, 0.5, 0.339], ["H", 0.5, 0.8333, 0.339], ["H", 0.6667, 0.6667, 0.339], ["H", 0.6667, 0.1667, 0.339], ["H", 0.8333, 0.5, 0.339], ["H", 0.0, 0.8333, 0.339], ["H", 1.0, 0.3333, 0.339], ["Ga", 0.0008, 0.4978, 0.0001], ["Ga", 0.1607, 0.8316, 0.0019], ["Ga", 0.996, 0.9971, 0.9991], ["Ga", 0.1615, 0.3316, 0.001], ["Ga", 0.3344, 0.6647, 0.9967], ["Ga", 0.3349, 0.1744, 0.0007], ["Ga", 0.4991, 0.5009, 0.0028], ["Ga", 0.6642, 0.8314, 0.9988], ["Ga", 0.487, 0.9964, 0.9965], ["Ga", 0.6703, 0.3375, 0.0005], ["Ga", 0.8308, 0.6649, 0.0012], ["Ga", 0.8302, 0.1666, 0.0011], ["N", 0.1691, 0.6665, 0.0126], ["N", 0.3289, 0.0038, 0.0131], ["N", 0.1621, 0.1633, 0.0128], ["N", 0.3293, 0.497, 0.0138], ["N", 0.4998, 0.8361, 0.0114], ["N", 0.5031, 0.3342, 0.015], ["N", 0.6652, 0.6685, 0.0144], ["N", 0.8304, 0.9988, 0.0129], ["N", 0.6578, 0.1615, 0.0118], ["N", 0.8377, 0.5034, 0.0141], ["N", 0.9957, 0.8332, 0.0145], ["N", 0.9961, 0.3316, 0.0155], ["Ga", 0.1676, 0.666, 0.0543], ["Ga", 0.3337, 0.0011, 0.0547], ["Ga", 0.1657, 0.1658, 0.0547], ["Ga", 0.3324, 0.5, 0.0549], ["Ga", 0.5, 0.8339, 0.0536], ["Ga", 0.5007, 0.3332, 0.0556], ["Ga", 0.6669, 0.6676, 0.0553], ["Ga", 0.8331, 0.9996, 0.0545], ["Ga", 0.6646, 0.1652, 0.0542], ["Ga", 0.8345, 0.5007, 0.0552], ["Ga", 0.9995, 0.8337, 0.0553], ["Ga", 0.9996, 0.3333, 0.0557], ["N", 0.0, 0.5, 0.0685], ["N", 0.1667, 0.8333, 0.0685], ["N", 0.0, 0.0, 0.0685], ["N", 0.1667, 0.3333, 0.0685], ["N", 0.3333, 0.6667, 0.0685], ["N", 0.3333, 0.1667, 0.0685], ["N", 0.5, 0.5, 0.0685], ["N", 0.6667, 0.8333, 0.0685], ["N", 0.5, 0.0, 0.0685], ["N", 0.6667, 0.3333, 0.0685], ["N", 0.8333, 0.6667, 0.0685], ["N", 0.8333, 0.1667, 0.0685], ["Ga", 0.0, 0.5, 0.11], ["Ga", 0.1667, 0.8333, 0.11], ["Ga", 0.0, 0.0, 0.11], ["Ga", 0.1667, 0.3333, 0.11], ["Ga", 0.3333, 0.6667, 0.11], ["Ga", 0.3333, 0.1667, 0.11], ["Ga", 0.5, 0.5, 0.11], ["Ga", 0.6667, 0.8333, 0.11], ["Ga", 0.5, 0.0, 0.11], ["Ga", 0.6667, 0.3333, 0.11], ["Ga", 0.8333, 0.6667, 0.11], ["Ga", 0.8333, 0.1667, 0.11], ["N", 0.1667, 0.6667, 0.1235], ["N", 0.3333, 1.0, 0.1235], ["N", 0.1667, 0.1667, 0.1235], ["N", 0.3333, 0.5, 0.1235], ["N", 0.5, 0.8333, 0.1235], ["N", 0.5, 0.3333, 0.1235], ["N", 0.6667, 0.6667, 0.1235], ["N", 0.8333, 1.0, 0.1235], ["N", 0.6667, 0.1667, 0.1235], ["N", 0.8333, 0.5, 0.1235], ["N", 0.0, 0.8333, 0.1235], ["N", 1.0, 0.3333, 0.1235], ["Ga", 0.1667, 0.6667, 0.165], ["Ga", 0.3333, 1.0, 0.165], ["Ga", 0.1667, 0.1667, 0.165], ["Ga", 0.3333, 0.5, 0.165], ["Ga", 0.5, 0.8333, 0.165], ["Ga", 0.5, 0.3333, 0.165], ["Ga", 0.6667, 0.6667, 0.165], ["Ga", 0.8333, 1.0, 0.165], ["Ga", 0.6667, 0.1667, 0.165], ["Ga", 0.8333, 0.5, 0.165], ["Ga", 0.0, 0.8333, 0.165], ["Ga", 1.0, 0.3333, 0.165], ["N", 0.0, 0.5, 0.1785], ["N", 0.1667, 0.8333, 0.1785], ["N", 0.0, 0.0, 0.1785], ["N", 0.1667, 0.3333, 0.1785], ["N", 0.3333, 0.6667, 0.1785], ["N", 0.3333, 0.1667, 0.1785], ["N", 0.5, 0.5, 0.1785], ["N", 0.6667, 0.8333, 0.1785], ["N", 0.5, 0.0, 0.1785], ["N", 0.6667, 0.3333, 0.1785], ["N", 0.8333, 0.6667, 0.1785], ["N", 0.8333, 0.1667, 0.1785], ["Ga", 0.0, 0.5, 0.22], ["Ga", 0.1667, 0.8333, 0.22], ["Ga", 0.0, 0.0, 0.22], ["Ga", 0.1667, 0.3333, 0.22], ["Ga", 0.3333, 0.6667, 0.22], ["Ga", 0.3333, 0.1667, 0.22], ["Ga", 0.5, 0.5, 0.22], ["Ga", 0.6667, 0.8333, 0.22], ["Ga", 0.5, 0.0, 0.22], ["Ga", 0.6667, 0.3333, 0.22], ["Ga", 0.8333, 0.6667, 0.22], ["Ga", 0.8333, 0.1667, 0.22], ["N", 0.1667, 0.6667, 0.2335], ["N", 0.3333, 1.0, 0.2335], ["N", 0.1667, 0.1667, 0.2335], ["N", 0.3333, 0.5, 0.2335], ["N", 0.5, 0.8333, 0.2335], ["N", 0.5, 0.3333, 0.2335], ["N", 0.6667, 0.6667, 0.2335], ["N", 0.8333, 1.0, 0.2335], ["N", 0.6667, 0.1667, 0.2335], ["N", 0.8333, 0.5, 0.2335], ["N", 0.0, 0.8333, 0.2335], ["N", 1.0, 0.3333, 0.2335], ["H", 0.3333, 1.0, 0.2551], ["H", 0.1667, 0.1667, 0.2551], ["H", 0.3333, 0.5, 0.2551], ["H", 0.5, 0.8333, 0.2551], ["H", 0.6667, 0.6667, 0.2551], ["H", 0.6667, 0.1667, 0.2551], ["H", 0.8333, 0.5, 0.2551], ["H", 0.0, 0.8333, 0.2551], ["H", 1.0, 0.3333, 0.2551], ["P", 0.8265, 0.3083, 0.6427], ["O", 0.8653, 0.0079, 0.6778], ["O", 0.2511, 0.9859, 0.9266], ["O", 0.9773, 0.9665, 0.7775], ["P", 0.4874, 0.815, 0.6446], ["O", 0.7117, 0.3679, 0.7141], ["O", 0.4683, 0.4172, 0.8629], ["O", 0.1185, 0.305, 0.9627], ["O", 0.8341, 0.7981, 0.9169], ["O", 0.5419, 0.6534, 0.8404], ["O", 0.091, 0.9278, 0.8204], ["Ga", 0.8841, 0.5284, 0.7179], ["O", 0.3581, 0.4678, 0.7748], ["O", 0.2954, 0.8515, 0.7398], ["P", 0.2486, 0.8607, 0.9441], ["O", 0.9251, 0.2433, 0.8641], ["Ga", 0.064, 0.9951, 0.8558], ["O", 0.9295, 0.9345, 0.631], ["P", 0.3502, 0.4269, 0.6521], ["O", 0.3766, 0.9084, 0.9631], ["O", 0.3573, 0.6948, 0.6305], ["O", 0.6517, 0.6508, 0.7665], ["O", 0.7303, 0.0127, 0.7728], ["Ga", 0.8706, 0.0094, 0.7535], ["O", 0.1161, 0.4283, 0.7649], ["Ga", 0.3764, 0.7005, 0.9262], ["O", 0.6887, 0.1233, 0.7156], ["O", 0.9657, 0.4047, 0.7226], ["O", 0.8116, 0.64, 0.7316], ["O", 0.6233, 0.8321, 0.632], ["P", 0.4026, 0.8128, 0.7544], ["O", 0.4835, 0.9545, 0.6351], ["Ga", 0.4459, 0.6548, 0.7027], ["O", 0.3114, 0.673, 0.7705], ["O", 0.5276, 0.4895, 0.9649], ["P", 0.9778, 0.3296, 0.7479], ["O", 0.6374, 0.1642, 0.7918], ["O", 0.0984, 0.8757, 0.7211], ["O", 0.5108, 0.8915, 0.9177], ["P", 0.1364, 0.8031, 0.7442], ["O", 0.9029, 0.8269, 0.8653], ["O", 0.2921, 0.9986, 0.6867], ["O", 0.8639, 0.3032, 0.7701], ["P", 0.9961, 0.3213, 0.9517], ["O", 0.0485, 0.649, 0.7414], ["O", 0.2928, 0.5374, 0.7265], ["P", 0.5234, 0.9796, 0.892], ["O", 0.0158, 0.4635, 0.9618], ["O", 0.8336, 0.367, 0.8206], ["O", 0.2132, 0.3543, 0.6343], ["P", 0.9109, 0.9222, 0.6633], ["O", 0.8088, 0.7572, 0.6693], ["Ga", 0.3358, 0.992, 0.6495], ["O", 0.2337, 0.75, 0.9231], ["O", 0.7173, 0.4118, 0.7778], ["P", 0.7831, 0.7819, 0.8854], ["O", 0.818, 0.1757, 0.6308], ["P", 0.6856, 0.2336, 0.6993], ["O", 0.3521, 0.2276, 0.9625], ["P", 0.6271, 0.0144, 0.7933], ["O", 0.9739, 0.1929, 0.7419], ["O", 0.5467, 0.3484, 0.9265], ["O", 0.7563, 0.3442, 0.9125], ["O", 0.3979, 0.6128, 0.8942], ["P", 0.046, 0.2123, 0.8653], ["O", 0.673, 0.0884, 0.8867], ["P", 0.28, 0.5161, 0.7584], ["O", 0.0243, 0.0965, 0.8865], ["O", 0.4147, 0.1645, 0.6305], ["O", 0.3515, 0.4007, 0.9276], ["O", 0.6975, 0.3196, 0.6312], ["P", 0.7675, 0.3213, 0.7932], ["O", 0.1214, 0.813, 0.9631], ["P", 0.0143, 0.8702, 0.7933], ["O", 0.4758, 0.5009, 0.6308], ["O", 0.7876, 0.8532, 0.7319], ["O", 0.8281, 0.6903, 0.9622], ["O", 0.5775, 0.1482, 0.9456], ["O", 0.6632, 0.524, 0.8276], ["O", 0.8169, 0.2992, 0.675], ["O", 0.349, 0.5294, 0.6728], ["O", 0.6681, 0.499, 0.6655], ["Ga", 0.3377, 0.4016, 0.8896], ["O", 0.3742, 0.3188, 0.6676], ["Ga", 0.5075, 0.7483, 0.8681], ["O", 0.1838, 0.8628, 0.6318], ["O", 0.6159, 0.9568, 0.8214], ["Ga", 0.8348, 0.2477, 0.8962], ["O", 0.3138, 0.1969, 0.8954], ["O", 0.4753, 0.9293, 0.7765], ["O", 0.6876, 0.6188, 0.8786], ["P", 0.5867, 0.5503, 0.851], ["O", 0.9598, 0.4384, 0.6328], ["P", 0.2962, 0.0558, 0.8961], ["O", 0.0569, 0.94, 0.6738], ["O", 0.1816, 0.1308, 0.712], ["Ga", 0.5329, 0.3121, 0.6581], ["P", 0.7096, 0.6932, 0.7358], ["O", 0.6934, 0.8474, 0.882], ["O", 0.6976, 0.8245, 0.9589], ["P", 0.4394, 0.364, 0.9462], ["P", 0.6543, 0.2978, 0.9377], ["O", 0.5913, 0.6297, 0.714], ["O", 0.8559, 0.1982, 0.9626], ["O", 0.4818, 0.8048, 0.6764], ["O", 0.455, 0.879, 0.8668], ["O", 0.9905, 0.3115, 0.9195], ["O", 0.4431, 0.0653, 0.8921], ["O", 0.8647, 0.6379, 0.6311], ["O", 0.9202, 0.6082, 0.6811], ["O", 0.0615, 0.1477, 0.8372], ["O", 0.1346, 0.8645, 0.7735], ["O", 0.5568, 0.1882, 0.6798], ["P", 0.1673, 0.0066, 0.6985], ["P", 0.8155, 0.6199, 0.6619], ["O", 0.3693, 0.6384, 0.9609], ["O", 0.1792, 0.3542, 0.8709], ["O", 0.1954, 0.9596, 0.8738], ["O", 0.9599, 0.9557, 0.9593], ["P", 0.8293, 0.8193, 0.9506], ["Ga", 0.7214, 0.5712, 0.7907], ["O", 0.9009, 0.7188, 0.7952], ["O", 0.7249, 0.3922, 0.9635], ["O", 0.492, 0.8055, 0.732]]}, "structure_after_r2scan": {"lattice_angstrom": [[9.567, 5.524, 0.0], [-9.567, 5.524, 0.0], [0.0, 0.0, 47.227]], "sites_fractional": [["Ga", 0.9985, 0.495, 0.5946], ["Ga", 0.1689, 0.8349, 0.5955], ["Ga", 0.9973, 0.9928, 0.5951], ["Ga", 0.1737, 0.3348, 0.5961], ["Ga", 0.3338, 0.6678, 0.592], ["Ga", 0.3426, 0.1659, 0.5948], ["Ga", 0.499, 0.5005, 0.5928], ["Ga", 0.6656, 0.8336, 0.5942], ["Ga", 0.5, 0.9968, 0.5931], ["Ga", 0.6689, 0.3314, 0.5919], ["Ga", 0.8375, 0.6648, 0.5943], ["Ga", 0.8349, 0.1648, 0.5924], ["N", 0.1631, 0.6636, 0.5815], ["N", 0.3367, 0.9992, 0.5798], ["N", 0.1693, 0.1633, 0.5834], ["N", 0.3332, 0.5004, 0.5798], ["N", 0.5014, 0.8337, 0.5789], ["N", 0.5039, 0.3358, 0.5801], ["N", 0.6699, 0.6676, 0.5819], ["N", 0.8335, 0.9982, 0.5806], ["N", 0.6657, 0.1628, 0.5798], ["N", 0.8354, 0.4982, 0.5798], ["N", 0.0011, 0.8311, 0.5805], ["N", 0.0063, 0.3313, 0.5809], ["Ga", 0.1655, 0.6666, 0.5397], ["Ga", 0.3337, 0.9997, 0.5391], ["Ga", 0.167, 0.1662, 0.5404], ["Ga", 0.3327, 0.4997, 0.5388], ["Ga", 0.5005, 0.8339, 0.5384], ["Ga", 0.5003, 0.3333, 0.5389], ["Ga", 0.6677, 0.6672, 0.5396], ["Ga", 0.8333, 0.9995, 0.5392], ["Ga", 0.6659, 0.1655, 0.5386], ["Ga", 0.8342, 0.5004, 0.5389], ["Ga", 0.0006, 0.8332, 0.5395], ["Ga", 0.0018, 0.3337, 0.5395], ["N", 0.0, 0.5, 0.5256], ["N", 0.1667, 0.8333, 0.5256], ["N", 0.0, 0.0, 0.5256], ["N", 0.1667, 0.3333, 0.5256], ["N", 0.3333, 0.6667, 0.5256], ["N", 0.3333, 0.1667, 0.5256], ["N", 0.5, 0.5, 0.5256], ["N", 0.6667, 0.8333, 0.5256], ["N", 0.5, 0.0, 0.5256], ["N", 0.6667, 0.3333, 0.5256], ["N", 0.8333, 0.6667, 0.5256], ["N", 0.8333, 0.1667, 0.5256], ["Ga", 0.0, 0.5, 0.4841], ["Ga", 0.1667, 0.8333, 0.4841], ["Ga", 0.0, 0.0, 0.4841], ["Ga", 0.1667, 0.3333, 0.4841], ["Ga", 0.3333, 0.6667, 0.4841], ["Ga", 0.3333, 0.1667, 0.4841], ["Ga", 0.5, 0.5, 0.4841], ["Ga", 0.6667, 0.8333, 0.4841], ["Ga", 0.5, 0.0, 0.4841], ["Ga", 0.6667, 0.3333, 0.4841], ["Ga", 0.8333, 0.6667, 0.4841], ["Ga", 0.8333, 0.1667, 0.4841], ["N", 0.1667, 0.6667, 0.4706], ["N", 0.3333, 1.0, 0.4706], ["N", 0.1667, 0.1667, 0.4706], ["N", 0.3333, 0.5, 0.4706], ["N", 0.5, 0.8333, 0.4706], ["N", 0.5, 0.3333, 0.4706], ["N", 0.6667, 0.6667, 0.4706], ["N", 0.8333, 1.0, 0.4706], ["N", 0.6667, 0.1667, 0.4706], ["N", 0.8333, 0.5, 0.4706], ["N", 0.0, 0.8333, 0.4706], ["N", 1.0, 0.3333, 0.4706], ["Ga", 0.1667, 0.6667, 0.4291], ["Ga", 0.3333, 1.0, 0.4291], ["Ga", 0.1667, 0.1667, 0.4291], ["Ga", 0.3333, 0.5, 0.4291], ["Ga", 0.5, 0.8333, 0.4291], ["Ga", 0.5, 0.3333, 0.4291], ["Ga", 0.6667, 0.6667, 0.4291], ["Ga", 0.8333, 1.0, 0.4291], ["Ga", 0.6667, 0.1667, 0.4291], ["Ga", 0.8333, 0.5, 0.4291], ["Ga", 0.0, 0.8333, 0.4291], ["Ga", 1.0, 0.3333, 0.4291], ["N", 0.0, 0.5, 0.4156], ["N", 0.1667, 0.8333, 0.4156], ["N", 0.0, 0.0, 0.4156], ["N", 0.1667, 0.3333, 0.4156], ["N", 0.3333, 0.6667, 0.4156], ["N", 0.3333, 0.1667, 0.4156], ["N", 0.5, 0.5, 0.4156], ["N", 0.6667, 0.8333, 0.4156], ["N", 0.5, 0.0, 0.4156], ["N", 0.6667, 0.3333, 0.4156], ["N", 0.8333, 0.6667, 0.4156], ["N", 0.8333, 0.1667, 0.4156], ["Ga", 0.0, 0.5, 0.3741], ["Ga", 0.1667, 0.8333, 0.3741], ["Ga", 0.0, 0.0, 0.3741], ["Ga", 0.1667, 0.3333, 0.3741], ["Ga", 0.3333, 0.6667, 0.3741], ["Ga", 0.3333, 0.1667, 0.3741], ["Ga", 0.5, 0.5, 0.3741], ["Ga", 0.6667, 0.8333, 0.3741], ["Ga", 0.5, 0.0, 0.3741], ["Ga", 0.6667, 0.3333, 0.3741], ["Ga", 0.8333, 0.6667, 0.3741], ["Ga", 0.8333, 0.1667, 0.3741], ["N", 0.1667, 0.6667, 0.3606], ["N", 0.3333, 1.0, 0.3606], ["N", 0.1667, 0.1667, 0.3606], ["N", 0.3333, 0.5, 0.3606], ["N", 0.5, 0.8333, 0.3606], ["N", 0.5, 0.3333, 0.3606], ["N", 0.6667, 0.6667, 0.3606], ["N", 0.8333, 1.0, 0.3606], ["N", 0.6667, 0.1667, 0.3606], ["N", 0.8333, 0.5, 0.3606], ["N", 0.0, 0.8333, 0.3606], ["N", 1.0, 0.3333, 0.3606], ["H", 0.3333, 1.0, 0.339], ["H", 0.1667, 0.1667, 0.339], ["H", 0.3333, 0.5, 0.339], ["H", 0.5, 0.8333, 0.339], ["H", 0.6667, 0.6667, 0.339], ["H", 0.6667, 0.1667, 0.339], ["H", 0.8333, 0.5, 0.339], ["H", 0.0, 0.8333, 0.339], ["H", 1.0, 0.3333, 0.339], ["Ga", 0.0014, 0.4991, 0.0003], ["Ga", 0.1614, 0.8328, 0.0016], ["Ga", 0.996, 0.9975, 0.999], ["Ga", 0.1616, 0.3325, 0.001], ["Ga", 0.3353, 0.6663, 0.9966], ["Ga", 0.3348, 0.1754, 0.0008], ["Ga", 0.4996, 0.5016, 0.0027], ["Ga", 0.6648, 0.8324, 0.9987], ["Ga", 0.488, 0.9987, 0.996], ["Ga", 0.6705, 0.3378, 0.0009], ["Ga", 0.8311, 0.6658, 0.0011], ["Ga", 0.8307, 0.1678, 0.0012], ["N", 0.1697, 0.6679, 0.0126], ["N", 0.3294, 0.005, 0.013], ["N", 0.1618, 0.1641, 0.0129], ["N", 0.3299, 0.4981, 0.0137], ["N", 0.5006, 0.8377, 0.0112], ["N", 0.5034, 0.3351, 0.015], ["N", 0.6657, 0.6693, 0.0144], ["N", 0.8309, 0.9999, 0.0128], ["N", 0.6588, 0.1627, 0.012], ["N", 0.8382, 0.5045, 0.0142], ["N", 0.9963, 0.834, 0.0145], ["N", 0.9966, 0.3328, 0.0156], ["Ga", 0.1676, 0.6662, 0.0542], ["Ga", 0.3338, 0.0012, 0.0545], ["Ga", 0.1655, 0.1659, 0.0546], ["Ga", 0.3324, 0.5002, 0.0548], ["Ga", 0.5002, 0.8342, 0.0534], ["Ga", 0.5007, 0.3334, 0.0556], ["Ga", 0.6669, 0.6677, 0.0553], ["Ga", 0.833, 0.9997, 0.0544], ["Ga", 0.6647, 0.1652, 0.0541], ["Ga", 0.8347, 0.5011, 0.0552], ["Ga", 0.9995, 0.8338, 0.0552], ["Ga", 0.9997, 0.3335, 0.0557], ["N", 0.0, 0.5, 0.0685], ["N", 0.1667, 0.8333, 0.0685], ["N", 0.0, 0.0, 0.0685], ["N", 0.1667, 0.3333, 0.0685], ["N", 0.3333, 0.6667, 0.0685], ["N", 0.3333, 0.1667, 0.0685], ["N", 0.5, 0.5, 0.0685], ["N", 0.6667, 0.8333, 0.0685], ["N", 0.5, 0.0, 0.0685], ["N", 0.6667, 0.3333, 0.0685], ["N", 0.8333, 0.6667, 0.0685], ["N", 0.8333, 0.1667, 0.0685], ["Ga", 0.0, 0.5, 0.11], ["Ga", 0.1667, 0.8333, 0.11], ["Ga", 0.0, 0.0, 0.11], ["Ga", 0.1667, 0.3333, 0.11], ["Ga", 0.3333, 0.6667, 0.11], ["Ga", 0.3333, 0.1667, 0.11], ["Ga", 0.5, 0.5, 0.11], ["Ga", 0.6667, 0.8333, 0.11], ["Ga", 0.5, 0.0, 0.11], ["Ga", 0.6667, 0.3333, 0.11], ["Ga", 0.8333, 0.6667, 0.11], ["Ga", 0.8333, 0.1667, 0.11], ["N", 0.1667, 0.6667, 0.1235], ["N", 0.3333, 1.0, 0.1235], ["N", 0.1667, 0.1667, 0.1235], ["N", 0.3333, 0.5, 0.1235], ["N", 0.5, 0.8333, 0.1235], ["N", 0.5, 0.3333, 0.1235], ["N", 0.6667, 0.6667, 0.1235], ["N", 0.8333, 1.0, 0.1235], ["N", 0.6667, 0.1667, 0.1235], ["N", 0.8333, 0.5, 0.1235], ["N", 0.0, 0.8333, 0.1235], ["N", 1.0, 0.3333, 0.1235], ["Ga", 0.1667, 0.6667, 0.165], ["Ga", 0.3333, 1.0, 0.165], ["Ga", 0.1667, 0.1667, 0.165], ["Ga", 0.3333, 0.5, 0.165], ["Ga", 0.5, 0.8333, 0.165], ["Ga", 0.5, 0.3333, 0.165], ["Ga", 0.6667, 0.6667, 0.165], ["Ga", 0.8333, 1.0, 0.165], ["Ga", 0.6667, 0.1667, 0.165], ["Ga", 0.8333, 0.5, 0.165], ["Ga", 0.0, 0.8333, 0.165], ["Ga", 1.0, 0.3333, 0.165], ["N", 0.0, 0.5, 0.1785], ["N", 0.1667, 0.8333, 0.1785], ["N", 0.0, 0.0, 0.1785], ["N", 0.1667, 0.3333, 0.1785], ["N", 0.3333, 0.6667, 0.1785], ["N", 0.3333, 0.1667, 0.1785], ["N", 0.5, 0.5, 0.1785], ["N", 0.6667, 0.8333, 0.1785], ["N", 0.5, 0.0, 0.1785], ["N", 0.6667, 0.3333, 0.1785], ["N", 0.8333, 0.6667, 0.1785], ["N", 0.8333, 0.1667, 0.1785], ["Ga", 0.0, 0.5, 0.22], ["Ga", 0.1667, 0.8333, 0.22], ["Ga", 0.0, 0.0, 0.22], ["Ga", 0.1667, 0.3333, 0.22], ["Ga", 0.3333, 0.6667, 0.22], ["Ga", 0.3333, 0.1667, 0.22], ["Ga", 0.5, 0.5, 0.22], ["Ga", 0.6667, 0.8333, 0.22], ["Ga", 0.5, 0.0, 0.22], ["Ga", 0.6667, 0.3333, 0.22], ["Ga", 0.8333, 0.6667, 0.22], ["Ga", 0.8333, 0.1667, 0.22], ["N", 0.1667, 0.6667, 0.2335], ["N", 0.3333, 1.0, 0.2335], ["N", 0.1667, 0.1667, 0.2335], ["N", 0.3333, 0.5, 0.2335], ["N", 0.5, 0.8333, 0.2335], ["N", 0.5, 0.3333, 0.2335], ["N", 0.6667, 0.6667, 0.2335], ["N", 0.8333, 1.0, 0.2335], ["N", 0.6667, 0.1667, 0.2335], ["N", 0.8333, 0.5, 0.2335], ["N", 0.0, 0.8333, 0.2335], ["N", 1.0, 0.3333, 0.2335], ["H", 0.3333, 1.0, 0.2551], ["H", 0.1667, 0.1667, 0.2551], ["H", 0.3333, 0.5, 0.2551], ["H", 0.5, 0.8333, 0.2551], ["H", 0.6667, 0.6667, 0.2551], ["H", 0.6667, 0.1667, 0.2551], ["H", 0.8333, 0.5, 0.2551], ["H", 0.0, 0.8333, 0.2551], ["H", 1.0, 0.3333, 0.2551], ["P", 0.8278, 0.314, 0.6428], ["O", 0.8607, 0.0108, 0.6775], ["O", 0.2539, 0.9886, 0.9263], ["O", 0.9624, 0.9707, 0.78], ["P", 0.4856, 0.8178, 0.6445], ["O", 0.7082, 0.3669, 0.7144], ["O", 0.4711, 0.4214, 0.8621], ["O", 0.1189, 0.3089, 0.9627], ["O", 0.8345, 0.7989, 0.9168], ["O", 0.5438, 0.6584, 0.8402], ["O", 0.0934, 0.9332, 0.8197], ["Ga", 0.8792, 0.5285, 0.7191], ["O", 0.3658, 0.4742, 0.7723], ["O", 0.2872, 0.8486, 0.7397], ["P", 0.2482, 0.862, 0.9438], ["O", 0.9278, 0.2476, 0.864], ["Ga", 0.066, 0.9991, 0.8552], ["O", 0.9264, 0.9349, 0.6311], ["P", 0.3485, 0.4218, 0.6529], ["O", 0.3746, 0.9068, 0.9631], ["O", 0.356, 0.6968, 0.6305], ["O", 0.6568, 0.6653, 0.7667], ["O", 0.7204, 0.0161, 0.7703], ["Ga", 0.8661, 0.0133, 0.7533], ["O", 0.1209, 0.4314, 0.765], ["Ga", 0.3747, 0.7016, 0.926], ["O", 0.6857, 0.123, 0.7145], ["O", 0.9616, 0.4088, 0.7244], ["O", 0.8044, 0.6386, 0.7314], ["O", 0.6209, 0.8311, 0.6324], ["P", 0.3983, 0.8157, 0.7542], ["O", 0.4837, 0.9577, 0.635], ["Ga", 0.4446, 0.6615, 0.7026], ["O", 0.3123, 0.6753, 0.7704], ["O", 0.5259, 0.4903, 0.9649], ["P", 0.9783, 0.3343, 0.7493], ["O", 0.6331, 0.1715, 0.789], ["O", 0.0915, 0.8609, 0.7174], ["O", 0.5088, 0.8928, 0.9173], ["P", 0.129, 0.8041, 0.7437], ["O", 0.9037, 0.8326, 0.865], ["O", 0.2952, 0.0101, 0.6872], ["O", 0.8737, 0.3108, 0.7734], ["P", 0.996, 0.3243, 0.9517], ["O", 0.0376, 0.65, 0.7445], ["O", 0.2888, 0.5438, 0.7253], ["P", 0.5244, 0.981, 0.8914], ["O", 0.0139, 0.4654, 0.9621], ["O", 0.8127, 0.3634, 0.8221], ["O", 0.212, 0.3534, 0.635], ["P", 0.912, 0.9285, 0.6635], ["O", 0.8186, 0.7645, 0.671], ["Ga", 0.34, 0.0018, 0.6502], ["O", 0.2315, 0.7503, 0.9229], ["O", 0.7265, 0.4233, 0.7764], ["P", 0.7841, 0.7846, 0.8851], ["O", 0.8185, 0.1806, 0.631], ["P", 0.6842, 0.2355, 0.6987], ["O", 0.3483, 0.2302, 0.9628], ["P", 0.6225, 0.0217, 0.7916], ["O", 0.972, 0.1974, 0.7426], ["O", 0.5448, 0.3465, 0.927], ["O", 0.7521, 0.3381, 0.9135], ["O", 0.3986, 0.6139, 0.8943], ["P", 0.0488, 0.2165, 0.8651], ["O", 0.6746, 0.0891, 0.8868], ["P", 0.2825, 0.521, 0.7573], ["O", 0.0268, 0.1006, 0.8862], ["O", 0.4156, 0.172, 0.6308], ["O", 0.3516, 0.4021, 0.9271], ["O", 0.6999, 0.3268, 0.6314], ["P", 0.7641, 0.3265, 0.7931], ["O", 0.1218, 0.8169, 0.9629], ["P", 0.0128, 0.8786, 0.7928], ["O", 0.4746, 0.4789, 0.6312], ["O", 0.7948, 0.8595, 0.7311], ["O", 0.8285, 0.6915, 0.9622], ["O", 0.573, 0.1486, 0.9481], ["O", 0.6661, 0.5313, 0.8266], ["O", 0.8187, 0.3053, 0.675], ["O", 0.358, 0.5351, 0.6719], ["O", 0.6699, 0.5064, 0.6671], ["Ga", 0.3401, 0.4034, 0.8891], ["O", 0.3681, 0.315, 0.6701], ["Ga", 0.5067, 0.7487, 0.8681], ["O", 0.1884, 0.8705, 0.6325], ["O", 0.618, 0.9712, 0.8201], ["Ga", 0.8359, 0.2499, 0.8958], ["O", 0.3172, 0.1997, 0.8953], ["O", 0.467, 0.9324, 0.7764], ["O", 0.6897, 0.6219, 0.878], ["P", 0.589, 0.5551, 0.8503], ["O", 0.9626, 0.4433, 0.633], ["P", 0.2978, 0.0579, 0.8956], ["O", 0.0647, 0.9626, 0.6731], ["O", 0.1755, 0.1196, 0.7172], ["Ga", 0.5326, 0.3213, 0.6584], ["P", 0.7096, 0.7, 0.7356], ["O", 0.692, 0.8477, 0.8827], ["O", 0.6976, 0.8244, 0.9589], ["P", 0.4375, 0.3648, 0.9461], ["P", 0.6516, 0.2968, 0.9386], ["O", 0.5893, 0.6375, 0.7143], ["O", 0.8566, 0.2, 0.9627], ["O", 0.4781, 0.8088, 0.6763], ["O", 0.4571, 0.8814, 0.8661], ["O", 0.9906, 0.3162, 0.9196], ["O", 0.4443, 0.0668, 0.8918], ["O", 0.8648, 0.6416, 0.632], ["O", 0.9211, 0.608, 0.682], ["O", 0.0652, 0.1532, 0.837], ["O", 0.1313, 0.8843, 0.7707], ["O", 0.558, 0.1934, 0.6787], ["P", 0.1662, 0.0083, 0.6995], ["P", 0.8186, 0.6243, 0.663], ["O", 0.3665, 0.6387, 0.9607], ["O", 0.1812, 0.3586, 0.871], ["O", 0.1949, 0.961, 0.8737], ["O", 0.9593, 0.9564, 0.9594], ["P", 0.8295, 0.8199, 0.9504], ["Ga", 0.7261, 0.5806, 0.7898], ["O", 0.9068, 0.7245, 0.7945], ["O", 0.7237, 0.394, 0.964], ["O", 0.49, 0.8122, 0.7319]]}, "definitions": "The barrier for holes is the channel's valence edge less the insulator's, and that for electrons is the insulator's conduction edge less the channel's. By our own rule, the glass's valence edge passes over one filled level for every 20 anions, which in oxides usually puts it 0.2 to 0.7 eV under the highest, and with nitrogen can put it further. Its conduction edge passes over up to as many empty levels that are spread over fewer than ten atoms.", "run_times": ["r²SCAN and HSE06 on the channel's crystal (4 atoms): 11 s on 16 vCPUs (Intel Xeon).", "melt, quench and vibrations of the glass with PET-MAD, 6 runs (115 atoms): 1,329 to 2,860 s each on 4 vCPUs (AMD EPYC, Intel Xeon).", "r²SCAN relaxation of the glass in the DFT code, 6 runs (115 atoms): 290 to 589 s each on 16 vCPUs (Intel Xeon).", "levels of the glass in the DFT code, once with HSE06 and twice with dielectric-dependent PBE0, 6 runs (115 atoms): 398 to 894 s each on 16 vCPUs (Intel Xeon).", "melt and quench of the insulator on the channel with PET-MAD, 10 runs (292 atoms): 1,514 to 2,509 s each on 16 vCPUs (AMD EPYC).", "r²SCAN relaxation of the stack in the DFT code, 10 runs (382 atoms): 618 to 1,331 s each on 16 vCPUs (Intel Xeon)."]}